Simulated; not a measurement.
{"formula": "Mg3(BO3)2", "space_group": "Pnnm", "property": "point defect", "of": {"defect": "Sm on Mg's site", "site": ["Mg", "4f", 0, 0.5, 0.1867]}, "method": {"name": "HSE06 supercell at one k-point, with the atoms held where r²SCAN left them after a search in PBEsol, and corrected for its size, with the 4f electrons of Sm held in the core, as many as Sm³⁺ has", "program": "VASP 6.6.1, with our DFT code for the band gap and the permittivities, and pydefect 0.10.1 for the correction", "known_error": "This sort of defect wasn't checked systematically, but donors' levels deeper than 0.1 eV were 0.3 eV from measured ones on average, and anion vacancies' 0.5 eV; any level at which the 4f shell of Sm gains or loses an electron is missing, and so is any charge that needs one."}, "notes": ["The 4f electrons of Sm are held in the core, so any band edge, level or trapping that they would bring is left out.", "This Sm has its usual valence at a charge of +1, so at −1 and −3 the last electrons may be trapped on the host's atoms beside it. Only the nearest neighbours are listed, so longer bonds may be left out.", "The remaining notes are on the crystal's structure and ground state.", "The gap in r²SCAN is typically 20 to 30% too narrow, by our tests."], "caution": "Some of these results are doubtful; see the notes after them.", "structure": {"cell": {"a": 4.499, "b": 5.39, "c": 8.411}, "sites": [["Mg", "2a", 0, 0, 0], ["Mg", "4f", 0, 0.5, 0.1867], ["B", "4g", 0.4539, 0.2555, 0], ["O", "4g", 0.2508, 0.6793, 0], ["O", "8h", 0.2019, 0.7044, 0.3609]], "relaxed_in": "r²SCAN", "starting_structure": "a measured one from the Crystallography Open Database"}, "values": {"host_band_gap_eV": 7.27, "stable_charges": null, "transition_levels": [{"charges": "+1/-1", "above_valence_band_eV": 5.5, "below_conduction_band_eV": 1.76}, {"charges": "-1/-3", "above_valence_band_eV": null, "below_conduction_band_eV": null}]}, "ground_state": {"method": "r²SCAN", "program": "our DFT code", "energy_above_hull_meV_per_atom": 0, "magnetic_order": "none"}, "notes_on_the_results": {"notes": ["Charges from +1 to −3 were calculated, in a supercell of 88 atoms whose images lie 10.0 Å apart. There, at one mean-value k-point, away from Γ, VASP relaxed 20 defect structures with PBEsol, and then, with r²SCAN, the best at each charge that the defect held. A relaxation stops, often at its first step in the second functional, once it is predicted to gain under 4 meV more in the first or 8 meV in the second, and that gain is counted. One that runs out of steps may have up to 50 meV left. The size correction (after Kumagai and Oba) uses a static permittivity of 7.0 to 7.4 by axis. Of two sites it is on the one that is lowest at a charge of +1, by 0.58 eV in PBEsol. Its other charges were started only there, and on another site its levels may differ.", "VASP then ran HSE06 on five of the defect's structures and on the perfect cell, with the atoms held. Those are the states that were stable in r²SCAN or might become so, and the hybrid hasn't tested any other charge. The valence-band top is the perfect cell's highest level, moved by r²SCAN's step from its k-point to the true top, and the gap of 7.3 eV is HSE06's by our DFT code.", "The study in r²SCAN has these doubts. At a charge of −3, but for the move of the conduction-band bottom to HSE06's, electrons are bound hardly more deeply than in the perfect crystal, if at all, and may lie on the host. So that charge isn't counted. Whether a charge more negative than −1 is stable isn't known, since that turns on an energy that this method can't give. The hybrid ran only on its structures, so a level beside a charge of −3 isn't settled here either.", "As the Fermi level rises through the gap, the defect's charge seems to go from +1 to −1, then −3. (+1/−1) lies 5.50 eV above the valence-band top and 1.76 eV below the conduction-band bottom. It takes more than one electron at once (negative U), and there the charge 0 lies 0.47 eV higher. (−1/−3) isn't settled, and came out 6.71 eV above the valence-band top and 0.56 eV below the conduction-band bottom. It takes more than one electron at once (negative U), and there the charge −2 lies 0.66 eV higher.", "Counting from the valence-band top, the study from r²SCAN's energies, in the same gap, has (+1/−1) at 5.52 eV; (−1/−3) at 6.76 eV. Not all of that study's levels are settled.", "At a charge of +1, it has 6 O at 2.20 to 2.35 Å, where Mg had 6 O at 2.05 to 2.16 Å. At a charge of −1, it has 6 O at 2.17 to 2.45 Å and 2 B at 2.62 Å, where Mg had 6 O at 2.05 to 2.16 Å. At a charge of −3, it has 6 O at 2.27 to 2.30 Å, where Mg had 6 O at 2.05 to 2.16 Å.", "HSE06 often makes so wide a gap too narrow, by a few tenths of an eV or, in the widest, by over 2 eV, so levels may lie further from one edge or both than is given, and one just inside the true gap may be missed."]}, "run_times": {"this_property": ["Our DFT code, r²SCAN single point (22 atoms, 48 k-points): 7 s on 4 vCPUs (AMD EPYC).", "Our DFT code, HSE06 single point with band energies (22 atoms, 32 k-points, bands at 1 k-point): 38 s on 16 vCPUs (AMD EPYC).", "Our DFT code, r²SCAN single point with band energies (22 atoms, 108 k-points, bands at 4 k-points): 11 s on 4 vCPUs (AMD EPYC).", "Our DFT code, r²SCAN DFPT Γ-point phonons, permittivity and Born charges with their ground state (22 atoms, 48 k-points, further k-points of its own for the field's response): 25 s on 16 vCPUs (AMD EPYC).", "pydefect, finite-size charge corrections, 25 runs: 2 to 3 s each on 4 vCPUs, summing to 60 s.", "Its runs, timed or not, include those on the perfect crystal, and the semilocal search for the defect's structures."]}}